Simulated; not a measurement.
{"material": "amorphous SiO₂/largely crystalline HfO₂ with an oxide layer of 50% In and 50% Nb", "family": "dipole layers between amorphous silica and largely crystalline hafnia", "design": {"dopant": "Nb", "codopant": "In", "share": 50}, "added_cations_1e14_per_cm2": {"In": 3.63, "Nb": 3.63}, "method": "Learned potentials made this structure. NEP89 quenched the two films, and PET-MAD relaxed them, and then, with every mass set to 25 u, melted the middle of the stack at 5000 K, held it at 3200 K for 4.5 ps, cooled it to 1400 K in 9 ps and then to 100 K, and relaxed it. r²SCAN at 500 eV (PAW, Γ point, dipole correction) then relaxed it for up to 12 steps, towards 0.12 eV/Å. Atoms tagged 0 stayed where the potentials put them, and those tagged 2 moved as one body. The undoped stacks' and crystalline oxides' values were calculated beforehand in the DFT code, with the same PAW files. A threshold shift is the vacuum step of a blank, which is the same stack with a layer of HfO₂, less this stack's.", "check_against_measurements": "This method missed its check: for six elements, differences between mean shifts were 0.32 V off, where 0.25 was allowed and predicting no change gives 0.44. That supports a large change's direction, and not its size. The other quantities are unchecked. No measured shift was compared for In. No measured shift was compared for Nb.", "limits": "There is no silicon channel, gate metal or fixed charge, and the layer was put at the interface by hand. The potentials have no explicit long-range electrostatics. PET-MAD's energies favour large dipoles more than r²SCAN's do, so it probably exaggerates differences between layers. The slab's free faces can set its gap. The melt's height is fixed by an assumed volume for each oxide, which the added thickness mostly repeats.", "note": "This is one small glass. Its step scatters from glass to glass by 0.6 to 1.2 V, depending on the layer, so only the mean of many is a prediction. A state's shares are as the DFT code divides it among the atoms, and another division would give other shares.", "zero_of_the_shifts": "The blank only adds HfO₂ to HfO₂, which should shift nothing, yet its vacuum step lies 0.26 ± 0.05 V from that of the stack with no layer, for an unknown cause. So the zero of these shifts is unsure by about that much, and those from the blank were mostly more negative than the measured ones. This layer's mean shift is negative from the blank and positive from the stack with no layer, so the calculation doesn't show which way it moves a threshold.", "threshold_shift_of_all_cells_V": {"mean": -0.036, "standard_error": 0.068, "cells": 126, "mean_from_the_stack_with_no_layer": 0.229}, "r2SCAN": {"vacuum_step_hafnia_less_silica_eV": -2.058, "slab_gap_eV": 3.155, "highest_filled_state_shares": {"Si": 0.03, "O": 0.95, "Hf": 0.0, "In": 0.01, "Nb": 0.0}, "lowest_empty_state_shares": {"Si": 0.0, "O": 0.31, "Hf": 0.04, "In": 0.03, "Nb": 0.62}, "threshold_shift_V": 0.666, "largest_force_left_eV_per_angstrom": 0.084, "dopants": {"In": {"effective_coordination_number": 4.19, "oxygen_bond_angstrom": 2.084, "share_of_its_oxygens_on_Si": 0.17, "share_of_its_oxygens_on_Hf": 0.61}, "Nb": {"effective_coordination_number": 4.54, "oxygen_bond_angstrom": 1.923, "share_of_its_oxygens_on_Si": 0.05, "share_of_its_oxygens_on_Hf": 0.75}}, "Si_O_Si_bridges": 46, "oxygens_on_one_Si": 4, "O_O_bonds": 0}, "structure_from_the_learned_potentials": {"cell_angstrom": [10.5, 10.5, 29.0], "elements": "Si O O O O O O O O O Si Si O Si O O O O O Si O O Si Si Si O O Si O O O O O Si Si Si Si O O O Si O Si O O Si O Si O O O O O O O Si Si O O Si O Si Si O O Si O O O O O Si Hf Hf O Hf Hf O O O Hf O Hf O O O O O O O O O O O Hf Hf O O O O O O O O O O O Hf O O O Hf O Hf Hf O Hf O O Hf O Hf Hf O O Hf O O Hf O O Hf Hf O Hf O O O Hf O Hf O O Hf O O In O Nb In Nb O O O O O O In O O In O O Nb O O Nb O", "tags": "010010000000111110100001100110100011110101010110101010110010011000011110111212122212222222211122112221121221121212111212122211122111212111121221111111111111111111111111", "positions_angstrom": [[1.001, 0.464, 6.041], [0.72, 9.173, 9.741], [0.733, 9.462, 5.414], [10.414, 1.648, 5.7], [2.735, 8.858, 11.442], [9.079, 9.995, 8.378], [3.467, 5.588, 7.253], [7.79, 6.24, 5.053], [2.524, 7.428, 5.428], [0.857, 7.606, 7.366], [3.625, 1.691, 6.505], [9.263, 5.832, 5.636], [9.22, 1.824, 12.12], [4.176, 9.546, 11.543], [6.652, 1.38, 12.256], [7.419, 3.911, 11.959], [5.411, 4.626, 10.416], [1.061, 4.887, 7.603], [0.544, 10.287, 12.085], [0.24, 6.236, 7.996], [2.949, 3.075, 6.992], [9.174, 3.035, 7.733], [0.988, 7.881, 5.764], [6.935, 4.988, 10.786], [2.072, 3.653, 12.428], [4.939, 6.402, 5.105], [7.831, 2.153, 5.675], [0.131, 1.276, 11.535], [0.183, 6.205, 9.632], [4.55, 7.909, 7.185], [4.851, 2.198, 9.713], [6.599, 3.22, 7.733], [0.977, 0.293, 7.647], [2.572, 4.368, 7.866], [7.77, 2.302, 11.581], [0.066, 10.395, 8.91], [0.305, 6.039, 11.288], [7.447, 8.958, 10.23], [10.41, 6.859, 5.043], [5.72, 3.448, 14.494], [3.802, 6.824, 6.22], [7.803, 2.314, 9.949], [9.294, 2.764, 6.109], [7.869, 4.814, 9.464], [5.089, 1.95, 5.837], [6.39, 7.836, 10.773], [3.006, 4.093, 9.384], [7.906, 3.385, 8.71], [1.525, 5.022, 11.711], [3.947, 0.714, 7.738], [3.578, 3.391, 11.815], [9.305, 6.053, 7.26], [0.004, 1.162, 9.918], [6.349, 5.993, 7.215], [9.504, 5.5, 12.017], [4.207, 3.55, 10.34], [7.565, 9.588, 8.709], [6.233, 4.165, 5.278], [0.575, 7.56, 11.833], [6.339, 5.727, 5.608], [6.504, 0.295, 8.483], [4.99, 0.752, 8.992], [1.127, 8.966, 11.303], [2.498, 0.951, 5.593], [7.126, 8.416, 7.69], [6.422, 2.822, 6.146], [9.533, 4.225, 5.384], [7.055, 6.487, 11.377], [5.57, 7.282, 9.485], [1.246, 2.342, 11.928], [4.51, 10.212, 10.125], [5.906, 7.376, 7.92], [3.702, 6.049, 18.092], [5.294, 3.102, 19.858], [5.367, 8.48, 11.841], [8.812, 7.067, 23.528], [7.039, 5.486, 18.481], [1.809, 8.321, 21.944], [4.972, 1.479, 18.968], [1.812, 0.347, 22.138], [3.561, 9.733, 22.427], [5.311, 8.321, 21.946], [3.842, 0.84, 17.434], [0.065, 5.917, 23.951], [3.561, 3.11, 23.899], [8.812, 5.595, 22.142], [0.062, 8.357, 23.9], [5.31, 3.071, 21.942], [7.058, 3.109, 23.898], [7.061, 8.36, 23.903], [3.563, 0.67, 23.952], [3.411, 9.581, 20.334], [5.581, 7.115, 18.198], [0.172, 4.381, 20.222], [3.562, 4.482, 22.427], [0.062, 9.732, 22.43], [7.88, 1.054, 15.427], [2.06, 7.13, 17.688], [0.062, 3.109, 23.896], [7.061, 0.67, 23.957], [1.812, 3.072, 21.942], [6.993, 9.386, 20.225], [7.128, 4.023, 20.186], [3.562, 5.92, 23.954], [1.38, 9.522, 18.007], [8.811, 8.322, 21.946], [5.314, 0.346, 22.138], [0.125, 0.557, 18.55], [2.461, 0.716, 15.79], [5.31, 5.596, 22.139], [9.091, 9.56, 18.125], [7.061, 9.732, 22.432], [5.159, 4.573, 18.484], [1.813, 7.067, 23.526], [8.796, 8.45, 19.833], [3.566, 7.136, 19.791], [5.1, 8.653, 19.584], [8.811, 0.345, 22.143], [6.909, 5.542, 16.516], [5.312, 1.817, 23.526], [7.815, 6.811, 19.635], [8.811, 1.818, 23.527], [5.311, 7.067, 23.528], [7.06, 5.92, 23.952], [2.06, 4.717, 18.419], [1.77, 3.121, 19.78], [0.059, 7.057, 19.331], [0.062, 0.67, 23.953], [1.813, 1.819, 23.525], [8.808, 3.747, 14.878], [0.099, 9.564, 20.279], [1.833, 8.34, 19.62], [7.06, 4.483, 22.427], [7.114, 8.838, 16.32], [0.063, 4.483, 22.426], [4.072, 0.014, 12.872], [2.078, 1.608, 18.439], [0.291, 3.549, 16.984], [9.05, 3.163, 19.851], [1.814, 5.597, 22.136], [8.853, 2.717, 16.507], [3.558, 8.36, 23.897], [8.811, 3.071, 21.944], [6.028, 7.247, 15.712], [2.028, 8.854, 14.632], [9.738, 8.96, 15.302], [8.335, 5.263, 13.652], [10.402, 6.401, 16.523], [8.599, 9.946, 16.263], [6.209, 1.434, 14.216], [0.287, 5.559, 18.056], [4.409, 5.765, 16.151], [6.821, 3.092, 17.082], [4.603, 8.48, 14.966], [3.857, 2.967, 16.663], [8.71, 1.799, 18.531], [3.551, 3.884, 20.378], [1.834, 2.771, 15.817], [10.098, 0.97, 16.609], [4.428, 9.535, 17.939], [0.976, 8.272, 16.26], [2.075, 3.693, 14.03], [4.932, 0.579, 15.59], [5.419, 3.992, 16.192], [8.964, 4.62, 18.291], [7.008, 6.689, 14.172], [3.522, 9.918, 14.62], [0.162, 1.862, 20.125]]}, "structure_after_r2SCAN": {"cell_angstrom": [10.5, 10.5, 29.0], "elements": "Si O O O O O O O O O Si Si O Si O O O O O Si O O Si Si Si O O Si O O O O O Si Si Si Si O O O Si O Si O O Si O Si O O O O O O O Si Si O O Si O Si Si O O Si O O O O O Si Hf Hf O Hf Hf O O O Hf O Hf O O O O O O O O O O O Hf Hf O O O O O O O O O O O Hf O O O Hf O Hf Hf O Hf O O Hf O Hf Hf O O Hf O O Hf O O Hf Hf O Hf O O O Hf O Hf O O Hf O O In O Nb In Nb O O O O O O In O O In O O Nb O O Nb O", "tags": "010010000000111110100001100110100011110101010110101010110010011000011110111212122212222222211122112221121221121212111212122211122111212111121221111111111111111111111111", "positions_angstrom": [[1.001, 0.464, 6.041], [0.715, 9.215, 9.748], [0.733, 9.462, 5.414], [10.414, 1.648, 5.7], [2.738, 8.836, 11.405], [9.079, 9.995, 8.378], [3.467, 5.588, 7.253], [7.79, 6.24, 5.053], [2.524, 7.428, 5.428], [0.857, 7.606, 7.366], [3.625, 1.691, 6.505], [9.263, 5.832, 5.636], [9.264, 1.854, 12.116], [4.168, 9.546, 11.466], [6.702, 1.46, 12.251], [7.482, 3.942, 11.931], [5.436, 4.6, 10.391], [1.061, 4.887, 7.603], [0.637, 10.389, 12.067], [0.24, 6.236, 7.996], [2.949, 3.075, 6.992], [9.174, 3.035, 7.733], [0.988, 7.881, 5.764], [6.948, 4.982, 10.765], [2.09, 3.77, 12.387], [4.939, 6.402, 5.105], [7.831, 2.153, 5.675], [0.181, 1.356, 11.501], [0.223, 6.278, 9.614], [4.55, 7.909, 7.185], [4.836, 2.164, 9.747], [6.599, 3.22, 7.733], [0.977, 0.293, 7.647], [2.572, 4.368, 7.866], [7.834, 2.351, 11.551], [0.059, 10.421, 8.906], [0.357, 6.127, 11.25], [7.45, 8.952, 10.233], [10.41, 6.859, 5.043], [6.014, 3.97, 14.393], [3.802, 6.824, 6.22], [7.832, 2.308, 9.931], [9.294, 2.764, 6.109], [7.88, 4.825, 9.445], [5.089, 1.95, 5.837], [6.388, 7.839, 10.78], [3.014, 4.083, 9.382], [7.906, 3.385, 8.71], [1.608, 5.16, 11.674], [3.947, 0.714, 7.738], [3.606, 3.442, 11.826], [9.305, 6.053, 7.26], [0.008, 1.206, 9.893], [6.349, 5.993, 7.215], [9.55, 5.524, 11.905], [4.216, 3.543, 10.334], [7.565, 9.588, 8.709], [6.233, 4.165, 5.278], [0.534, 7.646, 11.844], [6.339, 5.727, 5.608], [6.504, 0.295, 8.483], [4.992, 0.743, 8.976], [1.14, 9.028, 11.3], [2.498, 0.951, 5.593], [7.126, 8.416, 7.69], [6.422, 2.822, 6.146], [9.533, 4.225, 5.384], [7.041, 6.474, 11.402], [5.596, 7.256, 9.49], [1.245, 2.485, 11.85], [4.51, 10.132, 10.026], [5.906, 7.376, 7.92], [3.896, 6.667, 17.83], [5.507, 3.621, 19.599], [5.343, 8.483, 11.824], [9.031, 7.602, 23.296], [7.207, 5.99, 18.248], [2.028, 8.856, 21.712], [5.149, 1.97, 18.777], [2.031, 0.881, 21.907], [3.78, 10.268, 22.196], [5.53, 8.856, 21.714], [4.05, 1.306, 17.226], [0.283, 6.452, 23.72], [3.78, 3.645, 23.667], [9.03, 6.129, 21.91], [0.28, 8.892, 23.669], [5.529, 3.605, 21.711], [7.276, 3.644, 23.666], [7.28, 8.894, 23.672], [3.782, 1.205, 23.72], [3.63, 10.14, 20.107], [5.804, 7.67, 17.941], [0.377, 4.939, 19.991], [3.781, 5.017, 22.196], [0.28, 10.266, 22.198], [8.029, 1.708, 15.41], [2.192, 7.671, 17.498], [0.281, 3.643, 23.665], [7.279, 1.204, 23.725], [2.031, 3.606, 21.711], [7.223, 9.922, 20.001], [7.319, 4.569, 19.983], [3.781, 6.454, 23.723], [1.583, 10.075, 17.835], [9.03, 8.856, 21.714], [5.532, 0.88, 21.906], [0.333, 1.115, 18.387], [2.613, 1.022, 15.664], [5.529, 6.131, 21.907], [9.341, 10.107, 17.9], [7.28, 10.267, 22.2], [5.266, 5.163, 18.301], [2.032, 7.601, 23.294], [9.018, 8.971, 19.609], [3.792, 7.7, 19.562], [5.322, 9.192, 19.364], [9.029, 0.88, 21.911], [7.103, 6.066, 16.295], [5.531, 2.352, 23.294], [8.046, 7.353, 19.334], [9.03, 2.352, 23.296], [5.53, 7.602, 23.296], [7.279, 6.455, 23.72], [2.31, 5.33, 18.251], [1.984, 3.693, 19.526], [0.278, 7.597, 19.215], [0.281, 1.204, 23.721], [2.031, 2.353, 23.294], [9.018, 4.347, 14.837], [0.309, 10.127, 20.072], [2.043, 8.884, 19.432], [7.279, 5.017, 22.196], [7.355, 9.433, 16.089], [0.281, 5.017, 22.195], [4.063, 0.176, 12.65], [2.259, 2.18, 18.156], [0.493, 4.132, 17.019], [9.248, 3.704, 19.646], [2.033, 6.131, 21.904], [9.006, 3.37, 16.456], [3.776, 8.895, 23.666], [9.03, 3.606, 21.712], [6.284, 7.808, 15.547], [2.204, 9.159, 14.464], [9.968, 9.69, 15.067], [8.364, 5.704, 13.507], [10.482, 6.993, 16.416], [8.797, 10.572, 16.087], [6.361, 1.935, 14.158], [0.501, 6.11, 17.894], [4.602, 6.263, 15.923], [6.959, 3.727, 17.122], [4.784, 8.901, 14.836], [4.037, 3.413, 16.435], [8.894, 2.272, 18.397], [3.764, 4.361, 20.16], [1.802, 2.986, 15.803], [10.39, 1.674, 16.426], [4.615, 9.996, 17.71], [1.082, 8.839, 16.107], [2.057, 3.826, 13.985], [5.069, 1.011, 15.41], [5.534, 4.519, 16.059], [9.114, 5.127, 18.085], [7.285, 7.324, 13.997], [3.647, 10.28, 14.459], [0.391, 2.432, 19.922]]}, "run_times": ["melt and quench of 2 cells with the learned potential PET-MAD, 64 runs (168 atoms): 4,223 to 6,777 s each on 4 vCPUs (AMD EPYC).", "r²SCAN relaxation, 127 runs (168 atoms): 143 to 1,041 s each on 16 vCPUs (AMD EPYC, Intel Xeon).", "HSE06 single point, 4 runs (168 atoms): 606 to 761 s each on 16 vCPUs (AMD EPYC, Intel Xeon)."]}